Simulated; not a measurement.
{"formula": "KNa4H5", "space_group": "C2/m", "property": "orbital make-up of the electronic states", "method": {"name": "r²SCAN, with Löwdin's projections of the states", "program": "our DFT code", "known_error": "In our tests on 61 crystals, our DFT code and VASP agreed within 0.05 eV on a centre and 1 point on a share nine times in ten, but another choice of orbitals often changes a share by 10 to 60% of itself, and typically moves a centre by 0.1 eV, or by 0.3 for an early metal's d and 0.7 for a metal's p."}, "notes": ["Our DFT code projects the states on free atoms' orbitals, made orthogonal by Löwdin's method, and our own script averages over energy, so counts and shares are approximate.", "A shell's centre is the mean energy of the middle 80% of its filled states, over all its element's atoms, and its marks are the means around their 10% and 90% points. Its count includes its share of the bonds, so a formally empty shell has one too.", "Energies are from the valence-band top, and states are counted down to −12 eV, or −17 for K 3p. A shell may have gaps between its marks, so its centre is a mean and needn't be a level. Weight in a distant band can pull a mark far out, and the centre too.", "The shares of the highest filled and the lowest empty state are means over any states that are degenerate with them. Those within 0.3 eV can differ, since a flatter band nearby can outweigh that state.", "The remaining notes are on the crystal's structure and ground state.", "The gap in r²SCAN is typically 20 to 30% too narrow, by our tests."], "caution": "Some of these results are doubtful; see the notes after them.", "structure": {"cell": {"a": 11.671, "b": 3.496, "c": 8.732, "beta": 119.1}, "sites": [["K", "2a", 0, 0, 0], ["Na", "4i", 0.192, 0, 0.788], ["Na", "4i", 0.3974, 0, 0.5889], ["H", "2c", 0, 0, 0.5], ["H", "4i", 0.2079, 0, 0.3153], ["H", "4i", 0.3925, 0, 0.1213]], "relaxed_in": "r²SCAN", "starting_structure": "a calculated one from the Alexandria database"}, "values": {"filled_shells": {"K 3p": {"electrons_per_atom": 6.0, "centre_eV": -12.76, "lower_mark_eV": -13.0, "upper_mark_eV": -12.6}, "H 1s": {"electrons_per_atom": 1.6, "centre_eV": -0.7, "lower_mark_eV": -1.9, "upper_mark_eV": -0.1}}, "shares_within_0.3_eV_of_the_valence_band_top_percent": {"H 1s": 94, "the rest": 6}, "shares_within_0.3_eV_of_the_conduction_band_bottom_percent": {"H 1s": 2, "the rest": 98}, "shares_of_the_highest_filled_state_percent": {"H 1s": 96, "the rest": 4}, "shares_of_the_lowest_empty_state_percent": {"H 1s": 1, "the rest": 99}}, "ground_state": {"method": "r²SCAN", "program": "our DFT code", "energy_above_hull_meV_per_atom": 26, "magnetic_order": "none"}, "notes_on_the_results": {"notes": ["The highest energy at which K 3p holds most of the states is −12.54 eV, and the next band begins 9.30 eV above that.", "The rest of the states lies in shells that aren't named, such as most elements' outer s, or in no orbital, as between the atoms. At the conduction-band bottom it is so large that the named shells are a poor description. Most metals' empty p shells aren't projected on, so their neighbours' counts and shares take in part of that weight."]}, "run_times": {"this_property": ["Our DFT code, r²SCAN single point with density of states (10 atoms, 8×8×8 k-mesh, 17×17×17 k-mesh for the density of states): 61 s on 16 vCPUs (Intel Xeon)."]}}